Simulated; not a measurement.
{"formula": "TaVPdAu", "space_group": "P4mm", "property": "Bader charges", "method": {"name": "r²SCAN, with Bader's analysis of the density", "program": "our DFT code", "known_error": "In our tests on over 100 crystals, our DFT code's and VASP's mean charges of an element differed by 0.01 e in the median, and by about 0.3 e at most, in perchlorates, where our DFT code's match a calculation with all the electrons."}, "notes": ["Sites are numbered by element in the order of the structure's list, and are given only where an element's atoms differ by 0.05 e or more.", "A range is over the atoms of one site, which the magnetic order or its distortion makes unlike.", "A Bader charge is not an oxidation state: in a salt it's usually smaller, and in an alloy it also counts how the atoms share the space.", "Our own script averages the atoms' charges, and gives any maximum of the density on a bond between two like atoms of a non-metal or metalloid to those atoms.", "Electrons between the atoms, as in an electride, count as an atom's unless the density has a maximum there.", "The values leave out spin–orbit coupling.", "The remaining notes are on the crystal's structure and ground state.", "r²SCAN can give a metal moments that are too large, or that the real one lacks, and can choose the wrong order."], "caution": "The crystal's structure or ground state is in some doubt; see the notes after the results.", "structure": {"cell": {"a": 3.277, "c": 5.987}, "sites": [["Ta", "1a", 0, 0, 0], ["V", "1b", 0.5, 0.5, 0.2587], ["Pd", "1b", 0.5, 0.5, 0.7642], ["Au", "1a", 0, 0, 0.4959]], "relaxed_in": "r²SCAN", "starting_structure": "a calculated one from the Alexandria database"}, "values": {"mean_charges_e": {"Ta": 0.81, "V": 0.8, "Pd": -0.72, "Au": -0.89}, "charges_of_unlike_sites_e": {"Ta": {"from": 0.78, "to": 0.84}}, "mean_basin_volumes_Å3": {"Ta": 15.8, "V": 11.4, "Pd": 17.1, "Au": 20.0}}, "ground_state": {"method": "r²SCAN", "program": "our DFT code", "energy_above_hull_meV_per_atom": 28, "magnetic_order": "antiferromagnetic"}, "notes_on_the_results": {"notes": ["The remaining notes are on the crystal's structure and ground state.", "A non-collinear magnetic order, of which none was calculated, is likely to be lower.", "In its magnetic order, a distortion strains the crystal by up to 1.1% and shifts atoms by up to 0.02 Å, which is averaged out in the structure that is given."]}, "run_times": {"this_property": ["Our DFT code, r²SCAN single point with Bader charges (16 atoms, 864 k-points, spin-polarised): 3.6 min on 16 vCPUs (Intel Xeon)."]}}